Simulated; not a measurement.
{"formula": "Ga7BN8", "space_group": "Cm", "property": "elastic stiffness", "method": {"name": "r²SCAN, from the stresses under strains of about 1% with the atoms relaxed, at 0 K", "program": "dft", "known_error": "In our tests of r²SCAN on semiconductors and insulators without moments, the bulk modulus was typically 6% from the measured one (167 crystals), and the shear modulus 4%, mostly too high (57)."}, "notes": ["The constants are the independent ones, in Voigt's notation, with x along a and y in the plane of a and b.", "The first three moduli are a polycrystal's, as Hill's means of Reuss's and Voigt's bounds, and they give the sound speeds and the Debye temperature. The hydrostatic bulk modulus is a single crystal's, in the limit of zero pressure. The minimum conductivity is Cahill's estimate of what vibrations alone would carry in the same solid fully disordered, at high temperature, and isn't the crystal's.", "An elastically stable crystal can still have unstable vibrations.", "The remaining notes are on the crystal's structure and ground state.", "The gap in r²SCAN is typically 20 to 30% too narrow, by our tests."], "structure": {"cell": {"a": 10.127, "b": 6.215, "c": 7.377, "beta": 133.1}, "sites": [["Ga", "2a", 0, 0, 0], ["Ga", "2a", 0.0972, 0, 0.6761], ["Ga", "2a", 0.5184, 0, 0.0025], ["Ga", "4b", 0.2661, 0.2506, 0.5136], ["Ga", "4b", 0.3446, 0.2446, 0.1737], ["B", "2a", 0.5934, 0, 0.6744], ["N", "2a", 0.3287, 0, 0.0038], ["N", "2a", 0.4301, 0, 0.6711], ["N", "2a", 0.792, 0, 0.9683], ["N", "2a", 0.9101, 0, 0.6752], ["N", "4b", 0.0777, 0.2775, 0.5267], ["N", "4b", 0.1548, 0.2452, 0.1754]], "relaxed_in": "r²SCAN", "starting_structure": "an ordered model of a disordered alloy, made by putting other elements into a structure from the Materials Project or the Crystallography Open Database and relaxing it with the learned potential PET-OMat"}, "values": {"bulk_modulus_GPa": 209, "shear_modulus_GPa": 123, "young_modulus_GPa": 309, "poisson_ratio": 0.25, "elastically_stable": true, "elastic_constants_GPa": {"C11": 438, "C12": 99.8, "C13": 103, "C22": 381, "C23": 135, "C33": 387, "C44": 123, "C55": 107, "C66": 105, "C15": 2.2, "C25": 7.1, "C35": -2.3, "C46": 7.2}, "density_g_per_cm3": 5.98, "hydrostatic_bulk_modulus_GPa": 209, "bulk_modulus_bounds_GPa": [209, 209], "shear_modulus_bounds_GPa": [121, 125], "universal_anisotropy_index": 0.15, "bulk_over_shear_modulus": 1.7, "young_moduli_along_x_y_z_GPa": [398, 323, 328], "linear_compressibilities_along_x_y_z_per_TPa": [1.53, 1.66, 1.59], "longitudinal_sound_speed_km_per_s": 7.9, "transverse_sound_speed_km_per_s": 4.54, "mean_sound_speed_km_per_s": 5.04, "debye_temperature_K": 683, "minimum_lattice_thermal_conductivity_W_per_m_K": 2.0}, "ground_state": {"method": "r²SCAN", "program": "dft", "energy_above_hull_meV_per_atom": 136, "magnetic_order": "none"}, "run_times": {"this_property": ["r²SCAN relaxation in a fixed cell for the elastic constants, 8 runs (16 atoms, 108 k-points): from 11 s to 23 s (both of those: 5 steps) on 16 vCPUs (AMD EPYC), summing to 2.2 min."]}}